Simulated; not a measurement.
{"formula": "SrFe3O(PO4)3", "space_group": "P2_1/m", "property": "dielectric response", "method": {"name": "r²SCAN+U (U = 2.5 eV on Fe) finite displacements for the vibrations and the Born charges, by forces and Berry phases, and HSE06 perturbation theory for the electronic permittivity, at 0 K, in its magnetic order", "program": "dft", "known_error": "In our tests of this method on magnetic insulators in which HSE06 gave a value, most of them with a U, the electronic permittivity was typically 5% from the measured one (12 crystals, whose mean errors reached 10%), and the static one typically 7% (15, many measured at room temperature, whose mean errors reached 21%)."}, "notes": ["Perturbation theory here doesn't take r²SCAN with spin, so the electronic permittivity is HSE06's, on the same structure.", "The indices and the reflectance, at normal incidence, hold well below the gap and above the vibrations, and the polarisability is by Clausius and Mossotti's relation. A single permittivity is a mean over directions, and the single index and the reflectance follow from the mean electronic permittivity. The principal indices are listed lowest first, and the birefringence is their spread.", "Tensors have x along a and y in the plane of a and b, and a Born tensor is that of the atom at its site's listed position, with a row for each direction of the field. An element's sites are numbered in the structure's order.", "The listed frequencies are harmonic, at Γ and transverse, with each degenerate set given once. Stability away from Γ wasn't calculated.", "The remaining notes are on the crystal's structure and ground state.", "In our tests on oxides, the gap in r²SCAN with a U missed measured ones by 0.5 eV on average, and was about as often too wide as too narrow.", "r²SCAN+U can choose the wrong magnetic order, or give one to a crystal that really has none."], "caution": "The crystal's structure or ground state is in some doubt; see the notes after the results.", "structure": {"cell": {"a": 7.594, "b": 6.377, "c": 10.347, "beta": 99.67}, "sites": [["Sr", "2e", 0.3326, 0.25, 0.7983], ["Fe", "2a", 0, 0, 0], ["Fe", "2e", 0.3474, 0.25, 0.1974], ["Fe", "2e", 0.7883, 0.25, 0.44], ["P", "2e", 0.2156, 0.25, 0.4807], ["P", "2e", 0.6857, 0.25, 0.1148], ["P", "2e", 0.7453, 0.25, 0.7626], ["O", "2e", 0.0236, 0.25, 0.4042], ["O", "2e", 0.1228, 0.25, 0.0904], ["O", "2e", 0.3475, 0.25, 0.3861], ["O", "2e", 0.494, 0.25, 0.0395], ["O", "2e", 0.6497, 0.25, 0.2584], ["O", "2e", 0.7973, 0.25, 0.6271], ["O", "2e", 0.9215, 0.25, 0.8662], ["O", "4f", 0.2097, 0.5527, 0.9097], ["O", "4f", 0.2467, 0.0594, 0.5745], ["O", "4f", 0.3686, 0.5613, 0.2119]], "relaxed_in": "r²SCAN+U (U = 2.5 eV on Fe)", "starting_structure": "a measured one from the Crystallography Open Database"}, "values": {"static_permittivity": 10.2, "electronic_permittivity": 3.35, "ionic_permittivity": 6.86, "refractive_index": 1.83, "principal_refractive_indices": [1.809, 1.827, 1.856], "birefringence": 0.048, "reflectance_below_the_gap": 0.086, "electronic_polarisability_Å3_per_formula_unit": 25.9, "static_permittivity_tensor": [[8.66, 0, 0.2], [0, 13.2, 0], [0.2, 0, 8.81]], "electronic_permittivity_tensor": [[3.31, 0, 0.03], [0, 3.45, 0], [0.03, 0, 3.3]], "born_charges_e": [{"site": "Sr", "mean": 2.62, "tensor": [[2.54, 0, 0.04], [0, 2.57, 0], [0.03, 0, 2.76]]}, {"site": "Fe1", "mean": 3.83, "tensor": [[3.67, 0.17, -0.19], [0.05, 4.84, 0.77], [-0.23, 0.27, 2.97]]}, {"site": "Fe2", "mean": 3.78, "tensor": [[3.84, 0, -0.26], [0, 3.85, 0], [0.56, 0, 3.65]]}, {"site": "Fe3", "mean": 3.69, "tensor": [[2.85, 0, 0.03], [0, 4.11, 0], [0.12, 0, 4.12]]}, {"site": "P1", "mean": 4.03, "tensor": [[4.02, 0, 0.44], [0, 4.3, 0], [-1.12, 0, 3.77]]}, {"site": "P2", "mean": 3.8, "tensor": [[4.42, 0, -0.12], [0, 3.59, 0], [-0.91, 0, 3.38]]}, {"site": "P3", "mean": 4.01, "tensor": [[3.38, 0, -0.2], [0, 3.9, 0], [-0.21, 0, 4.75]]}, {"site": "O1", "mean": -1.74, "tensor": [[-3.02, 0, -0.48], [0, -1.07, 0], [0.06, 0, -1.12]]}, {"site": "O2", "mean": -2.29, "tensor": [[-2.08, 0, -0.92], [0, -2.93, 0], [-1.03, 0, -1.86]]}, {"site": "O3", "mean": -1.92, "tensor": [[-1.87, 0, 0.77], [0, -1.14, 0], [1.14, 0, -2.75]]}, {"site": "O4", "mean": -1.88, "tensor": [[-2.72, 0, -0.07], [0, -1.06, 0], [-0.03, 0, -1.87]]}, {"site": "O5", "mean": -2.08, "tensor": [[-2.03, 0, -0.17], [0, -1.18, 0], [-0.11, 0, -3.04]]}, {"site": "O6", "mean": -1.99, "tensor": [[-1.13, 0, 0.73], [0, -1.12, 0], [0.88, 0, -3.7]]}, {"site": "O7", "mean": -1.96, "tensor": [[-1.66, 0, -0.68], [0, -1.86, 0], [-0.85, 0, -2.35]]}, {"site": "O8", "mean": -1.93, "tensor": [[-2.35, -0.67, 0.65], [-0.65, -2.14, 0.2], [0.74, 0.27, -1.3]]}, {"site": "O9", "mean": -2.02, "tensor": [[-1.04, 0.01, -0.25], [-0.08, -3.21, 0.55], [0.03, 0.47, -1.81]]}, {"site": "O10", "mean": -2.0, "tensor": [[-1.71, 0.3, 0.14], [0.51, -3.04, -0.3], [0.09, -0.24, -1.25]]}], "infrared_active_frequencies_cm-1": [80, 81, 110, 124, 126, 129, 141, 148, 149, 163, 176, 185, 193, 199, 207, 216, 219, 228, 247, 250, 258, 279, 299, 307, 315, 318, 325, 330, 334, 354, 361, 371, 375, 391, 412, 445, 464, 520, 527, 534, 551, 564, 577, 597, 597, 639, 645, 674, 931, 968, 970, 985, 1000, 1031, 1036, 1039, 1062, 1083, 1097, 1175], "permittivity_that_each_adds": [0.12, 0.47, 0.08, 0.03, 0.01, 0.0, 0.01, 0.46, 0.1, 0.16, 0.03, 0.19, 0.16, 0.02, 0.47, 0.02, 0.16, 0.09, 0.59, 0.02, 0.05, 0.05, 0.21, 0.6, 0.13, 0.18, 0.28, 0.1, 0.2, 0.02, 0.02, 0.11, 0.6, 0.0, 0.0, 0.02, 0.03, 0.02, 0.02, 0.04, 0.0, 0.0, 0.0, 0.17, 0.02, 0.04, 0.05, 0.01, 0.05, 0.08, 0.1, 0.02, 0.03, 0.02, 0.03, 0.11, 0.11, 0.06, 0.0, 0.06], "other_optical_frequencies_cm-1": [64, 87, 89, 111, 111, 116, 124, 133, 154, 154, 169, 177, 181, 201, 203, 215, 231, 244, 252, 266, 281, 287, 316, 318, 329, 333, 344, 370, 377, 388, 406, 441, 458, 485, 521, 529, 539, 553, 570, 590, 593, 604, 630, 651, 660, 947, 973, 974, 992, 1007, 1017, 1036, 1038, 1062, 1080, 1105, 1165], "highest_polar_longitudinal_frequency_cm-1": 1234}, "ground_state": {"method": "r²SCAN+U", "program": "dft", "energy_above_hull_meV_per_atom": 0, "magnetic_order": "ferrimagnetic", "kind_of_order_is_decided_in_this_method": false}, "notes_on_the_results": {"notes": ["Of the 6.86 that the ions add to the mean permittivity, 0.60 comes from the vibration at 307 cm⁻¹ (kinetic energy 53% O and 41% Fe), 0.60 from that at 375 cm⁻¹ (84% O and 15% Fe) and 0.59 from that at 247 cm⁻¹ (61% O and 35% Fe). The lowest vibration that adds 0.1 or more is at 80 cm⁻¹ (42% O, 31% Fe and 19% P), and adds 0.12. The polar vibrations' mean frequency, weighted by what each adds and taken over inverse squares, is 187 cm⁻¹.", "The lowest optical vibration's kinetic energy is 92% O, and the highest one's 64% O and 36% P.", "The structure's symmetry forbids piezoelectricity.", "For comparison, the crystal was relaxed again and calculated wholly in PBEsol, with a U of 3.5 eV on Fe. Its volume there is 0.1% larger. That gives a mean electronic permittivity of 4.10 and a static one of 12.2, with the lowest vibration at 60 cm⁻¹. That relaxation, and any run in PBEsol with phonons or Berry phases, count in this record's times, but not in its values.", "The remaining notes are on the crystal's structure and ground state.", "The magnetic order is undecided, since the lowest states are too close to rank with confidence."]}, "run_times": {"this_property": ["r²SCAN+U finite-difference Γ-point phonons with their ground state (40 atoms, 36 k-points, spin-polarised): 2.5 h on 16 vCPUs (Intel Xeon).", "r²SCAN+U single point with Berry-phase polarisation, 74 runs (40 atoms, 60 k-points, spin-polarised): 2.9 to 9.7 min each on 16 vCPUs (AMD EPYC), summing to 6.9 h.", "HSE06 single point (40 atoms, 12 k-points, spin-polarised): 64 s on 16 vCPUs (AMD EPYC).", "HSE06 DFPT permittivity and Born charges with their ground state (40 atoms, 12 k-points, spin-polarised): 35 min on 32 vCPUs (AMD EPYC).", "PBEsol+U single point (40 atoms, 18 k-points, spin-polarised): 22 s on 4 vCPUs (AMD EPYC).", "PBEsol+U single point (40 atoms, 80 k-points, spin-polarised): 34 s on 16 vCPUs (AMD EPYC).", "PBEsol+U relaxation (40 atoms, 18 k-points, spin-polarised, 7 steps): 31 s on 16 vCPUs (AMD EPYC).", "PBEsol+U single point with band energies, 2 runs (40 atoms, 80 k-points, spin-polarised): 56 s (bands at 63 k-points) and 65 s (bands at 62 k-points) on 16 vCPUs (AMD EPYC).", "PBEsol+U DFPT Γ-point phonons, permittivity and Born charges with their ground state (40 atoms, 36 k-points, 144-point k-mesh for the field's response in a reduced basis, spin-polarised): 2.2 h on 16 vCPUs (AMD EPYC).", "Together these used 205 vCPU-hours."]}}